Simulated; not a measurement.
{"formula": "RbAg3Zn4F12", "space_group": "Im-3", "property": "band gap", "method": {"name": "HSE06, without phonons or spin–orbit coupling, but for the values that name the coupling", "program": "dft", "known_error": "In our tests on 80 compounds of Cu or Ag, HSE06 missed the measured gap by 0.35 eV on average, and was usually too narrow."}, "structure": {"cell": {"a": 7.993}, "sites": [["Rb", "2a", 0, 0, 0], ["Ag", "6b", 0, 0.5, 0.5], ["Zn", "8c", 0.25, 0.25, 0.25], ["F", "24g", 0, 0.2176, 0.2834]], "relaxed_in": "r²SCAN", "starting_structure": "a calculated one from the Alexandria database"}, "values": {"band_gap_eV": 3.84, "gap_type": "direct", "valence_top_at": "Γ", "conduction_bottom_at": "Γ", "least_direct_gap_eV": 3.84, "band_gap_with_spin_orbit_eV": 3.77}, "ground_state": {"method": "r²SCAN", "program": "dft", "energy_above_hull_meV_per_atom": 4, "band_gap_eV": 2.29, "magnetic_order": "none"}, "notes_on_the_results": {"notes": ["The gap with spin–orbit coupling is HSE06's, less the 0.07 eV that the coupling takes from the gap in r²SCAN on this structure."]}, "run_times": {"this_property": ["HSE06 single point (20 atoms, 32 k-points): 9 s on 16 vCPUs (AMD EPYC).", "r²SCAN+SOC single point with band energies (20 atoms, 32 k-points, with a search for the band edges over many further k-points): 18 s on 16 vCPUs (Intel Xeon).", "Together these used 7.2 vCPU-minutes.", "Of these, the runs added for a study of the band edges with spin–orbit coupling (methods run: r²SCAN+SOC) used 4.8 vCPU-minutes.", "A calculation may also rest on runs that weren't added for it."]}}